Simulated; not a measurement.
{"formula": "Rb3AmO4", "space_group": "P2/c", "property": "band gap", "method": {"name": "HSE06, without phonons or spin–orbit coupling", "program": "our DFT code", "known_error": "We have no test on such magnets, and in our tests on four magnetic dioxides of actinides HSE06 missed the measured gap by 0.3 eV on average."}, "notes": ["The least direct gap is taken within one spin.", "With americium this gap may depend on the code: in our one test, of its diiodide, VASP's was 0.4 eV narrower than our DFT code's.", "HSE06's band edges were sought on its k-mesh, at points where the ground state's bands lie at or near their edges, and where its own levels pointed to a narrower gap. So a place that symmetry doesn't fix is usually taken from those bands, and is only rough.", "Spin–orbit coupling, which is left out, splits a partly filled f shell, and may change this gap markedly.", "Coordinates of k are in the reciprocal axes of the conventional cell.", "The remaining notes are on the crystal's structure and ground state.", "Nearly all the compounds of Am from which the hull is built are copies of like elements' compounds, so a missing competing phase is likelier than usual.", "A partly filled 5f shell has several states in r²SCAN, and a calculation can end in one that is up to 0.1 eV per atom above the lowest, with another gap and another ranking of the magnetic orders. In our tests against measurement, r²SCAN bound trivalent americium too weakly, by about 0.8 eV for each Am atom, and tetravalent by 0.4. So it can make americium divalent where it really isn't.", "r²SCAN puts the filled 5f levels of americium too high and the empty ones too low, so the real gap may be much wider than r²SCAN's, as it was by 1.5 to 2 eV in our tests of three dioxides.", "r²SCAN can choose the wrong magnetic order, or give one to a crystal that really has none."], "caution": "The crystal's structure or ground state is in some doubt; see the notes after the results.", "values": {"band_gap_eV": 2.04, "gap_type": "indirect", "valence_top_at": "zone-boundary point k = (0.5, 0, −0.5)", "conduction_bottom_at": "zone-boundary point k = (0.5, 0, 0)", "least_direct_gap_eV": 2.21, "least_direct_gap_at": "near k = (0.36, 0, −0.11)", "band_gap_with_spin_orbit_eV": null}, "structure": {"cell": {"a": 6.822, "b": 7.771, "c": 6.289, "beta": 108.42}, "sites": [["Rb", "2e", 0, 0.1166, 0.25], ["Rb", "2e", 0, 0.6372, 0.25], ["Rb", "2f", 0.5, 0.3886, 0.25], ["Am", "2f", 0.5, 0.8935, 0.25], ["O", "4g", 0.302, 0.2942, 0.5732], ["O", "4g", 0.3273, 0.0864, 0.0089]], "relaxed_in": "r²SCAN", "starting_structure": "a guess, made by putting other elements into another crystal's structure, with its cell estimated from like compounds, by learned potentials and a fit to DFT's volumes"}, "ground_state": {"method": "r²SCAN", "program": "our DFT code", "energy_above_hull_meV_per_atom": 0, "band_gap_eV": 0.5, "band_gap_with_spin_orbit_eV": 0.5, "magnetic_order": "ferromagnetic", "kind_of_order_is_decided_in_this_method": false}, "notes_on_the_results": {"notes": ["Both edges belong to the majority spin.", "HSE06 with spin–orbit coupling isn't set up here for magnets. The change that the coupling makes in r²SCAN would leave a gap of 2.05 eV, but what it does to this partly filled shell there needn't hold in HSE06.", "The remaining notes are on the crystal's structure and ground state.", "The ground state's moments on americium are the spins alone, without the orbital moments that spin–orbit coupling brings. The real moments on americium, and their order, may be quite different, or they may vanish.", "The magnetic order is undecided, since the lowest states are too close to rank with confidence."]}, "run_times": {"this_property": ["Our DFT code, HSE06 single point with band energies (16 atoms, 24 k-points, bands at 7 k-points, spin-polarised): 7.2 min on 16 vCPUs (Intel Xeon).", "Our DFT code, PBEsol+U single point, 2 runs (16 atoms, 8 k-points, spin-polarised): 15 to 22 s each on 4 vCPUs (Intel Xeon).", "Our DFT code, PBEsol+U search for the lowest filling of the orbitals (16 atoms, 8 k-points, spin-polarised, light settings): 70 s on 4 vCPUs (Intel Xeon).", "Our DFT code, HSE06 single point (16 atoms, 24 k-points, spin-polarised): 3.7 min on 16 vCPUs (Intel Xeon).", "Together these used 3.0 vCPU-hours."]}}